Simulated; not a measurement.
{"formula": "Sr2CuTaO6", "space_group": "Fm-3m", "property": "Bader charges", "method": {"name": "r²SCAN, with Bader's analysis of the density", "program": "our DFT code", "known_error": "In our tests on over 100 crystals, our DFT code's and VASP's mean charges of an element differed by 0.01 e in the median, and by about 0.3 e at most, in perchlorates, where our DFT code's match a calculation with all the electrons."}, "notes": ["A Bader charge is not an oxidation state: in a salt it's usually smaller, and in an alloy it also counts how the atoms share the space.", "Our own script averages the atoms' charges, and gives any maximum of the density on a bond between two like atoms of a non-metal or metalloid to those atoms.", "The values leave out spin–orbit coupling.", "The remaining notes are on the crystal's structure and ground state.", "r²SCAN can choose the wrong magnetic order, or give one to a crystal that really has none."], "caution": "The crystal's structure or ground state is in some doubt; see the notes after the results.", "values": {"mean_charges_e": {"Sr": 1.64, "Cu": 1.52, "Ta": 2.93, "O": -1.29}, "mean_basin_volumes_Å3": {"Sr": 15.7, "Cu": 7.3, "Ta": 8.7, "O": 12.4}}, "structure": {"cell": {"a": 7.874}, "sites": [["Sr", "8c", 0.25, 0.25, 0.25], ["Cu", "4a", 0, 0, 0], ["Ta", "4b", 0.5, 0.5, 0.5], ["O", "24e", 0.25, 0, 0]], "relaxed_in": "r²SCAN", "starting_structure": "a calculated one from the Open Quantum Materials Database"}, "ground_state": {"method": "r²SCAN", "program": "our DFT code", "energy_above_hull_meV_per_atom": 29, "magnetic_order": "antiferromagnetic"}, "notes_on_the_results": {"notes": ["The remaining notes are on the crystal's structure and ground state.", "Without a U, the gap in r²SCAN of a compound with moments on an open d shell can be several times too narrow."]}, "run_times": {"this_property": ["Our DFT code, r²SCAN single point with Bader charges (20 atoms, 196 k-points, spin-polarised): 23 s on 16 vCPUs (AMD EPYC)."]}}